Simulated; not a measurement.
{"formula": "BaFe2(PO4)2", "space_group": "P3_121", "property": "band gap", "method": {"name": "HSE06, without phonons or spin–orbit coupling", "program": "dft", "known_error": "In our tests on 44 magnetic insulators of 3d metals, HSE06 missed the measured gap, mostly an edge of absorption, by 0.7 eV on average, and was usually too wide."}, "notes": ["Excitations within a partly filled d shell can absorb light far below this gap.", "The remaining notes are on the crystal's structure and ground state.", "r²SCAN+U can choose the wrong magnetic order, or give one to a crystal that really has none."], "caution": "The crystal's structure or ground state is in some doubt; see the notes after the results.", "values": {"band_gap_eV": 3.61, "gap_type": "direct", "valence_top_at": "Γ", "conduction_bottom_at": "Γ", "least_direct_gap_eV": 3.61, "sizes_of_the_largest_moments_within_atomic_spheres_μB": {"Fe": 3.31}}, "measured": ["Measured on BaFe2(PO4)2 (R-3): optical gap 1.5 eV (optical spectroscopy).", "Measured on BaFe2(PO4)2 (R-3): ordered moment 5 μB (for Fe, powder neutron diffraction)."], "structure": {"cell": {"a": 5.268, "c": 24.783}, "sites": [["Ba", "3a", 0.0203, 0, "1/3"], ["Fe", "6c", 0.2827, 0.6616, 0.7764], ["P", "6c", 0.328, 0.6803, 0.9114], ["O", "6c", 0.0202, 0.6289, 0.9232], ["O", "6c", 0.0194, 0.571, 0.2692], ["O", "6c", 0.0655, 0.6255, 0.6048], ["O", "6c", 0.2867, 0.6125, 0.5178]], "relaxed_in": "r²SCAN+U (U = 2.5 eV on Fe)", "starting_structure": "a calculated one from the Open Quantum Materials Database"}, "ground_state": {"method": "r²SCAN+U", "program": "dft", "energy_above_hull_meV_per_atom": 30, "band_gap_eV": 2.93, "magnetic_order": "antiferromagnetic", "kind_of_order_is_decided_in_this_method": false}, "notes_on_the_results": {"notes": ["The remaining notes are on the crystal's structure and ground state.", "The crystal lies 30 meV per atom above another structure of this formula, one from the Materials Project in space group R-3.", "The magnetic order is undecided, since the lowest states are too close to rank with confidence.", "The gap depends on the order: in r²SCAN+U and on the same k-points, another state, with a net moment of 2.7 μB per formula unit, has a gap that is 0.08 eV narrower."]}, "run_times": {"this_property": ["HSE06 single point with band energies (39 atoms, 16 k-points, bands at 5 k-points, spin-polarised): 4.7 min on 32 vCPUs (AMD EPYC)."]}}